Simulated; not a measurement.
{"material": "monolayer phosphorene on Td-MoTe₂", "family": "contacts to monolayer semiconductors", "design": {"channel": "phosphorene", "contact": "Td-MoTe2", "face": null}, "system": "monolayer phosphorene on Td-MoTe₂", "channel": "phosphorene", "contact": "Td-MoTe₂", "contact_structure": "Td, of 1T′ sheets", "contact_face": "(001)", "method": "One unstrained sheet on a slab of the contact, relaxed in r²SCAN+rVV10 by our DFT code, with 0.1 eV of Gaussian smearing, from a structure that the learned potential PET-MAD had chosen and relaxed. The free sheet's HSE06 band edges, with spin–orbit shifts from r²SCAN in VASP, are placed by the electrostatic potential at the sheet's innermost atoms. The values are the cells' weighted mean.", "check_against_measurements": {"summary": "Against published spectra of 18 monolayers on clean conductors (such as those of Bruix et al.), hole barriers were 0.20 eV off (root mean square, and 0.64 at worst), and the change from one channel to another 0.13 eV off, while three monolayer transistors' electron barriers (Xing et al. and Liu et al.) were 0.16 to 0.63 eV under the calculated ones. The change from one contact to another is much less sure: in those spectra it was 0.23 eV off, no better than predicting no change (0.20), and in devices, mostly of thicker flakes that were calculated as one sheet, it was 0.34 eV off against 0.42, a gain that rests on one laboratory's series, with only 5 of 14 large calculated changes measured at half their size or more. One more measured contact gave no result, as its relaxation didn't settle. A later comparison, with one spectrum each of MoSSe, WSSe, PtTe₂, phosphorene, arsenene and PbI₂ (such as that of Sakano et al.), was worse: their hole barriers were 0.38 eV off (0.73 for phosphorene), and a change of channel 0.41 eV, against 0.73 for predicting none. Beyond those, only the dichalcogenides of Mo and W, PtSe₂, InSe and GaSe were compared. The other properties, the metallic compounds and most of the other contacts weren't.", "properties": {"electron barrier": {"bar": "missed, with an error of 0.23 eV in a change of contact in spectra, against 0.20 for predicting no change, though it met the bar in devices and, over all the spectra, for a change of channel", "least_change_taken_as_resolved": "0.45 eV"}, "hole barrier": {"bar": "missed, with an error of 0.23 eV in a change of contact in spectra, against 0.20 for predicting no change, though it met the bar in devices and, over all the spectra, for a change of channel", "least_change_taken_as_resolved": "0.45 eV"}}, "failed": {"a barrier's change between two contacts, against spectra": "an error in a change of 0.23 eV, against a bar of 0.40 and 0.20 for predicting no change, though it beat that against devices"}}, "limits": "This is an ideal, clean and static contact to an undoped sheet, unlike a metal that is evaporated straight onto one. The free sheet's edges are moved rigidly, which leaves out the contact's screening of the gap and the mixing of their states. Barriers read from transistors can be far lower. Only pure Fe, Co and Ni have spin, and no charge density wave is looked for, though a contact's free top layer can relax into one. The sheet can shift one thin slab's work function by up to about 0.3 eV.", "definitions": "The electron barrier is the sheet's conduction edge less the Fermi level, and the hole barrier the Fermi level less its valence edge. The spacing is between the two facing planes of atoms. The work of separation parts the two without letting either relax.", "free_sheet": {"structure": "black phosphorus", "lattice_A": [3.287, 4.587], "ionisation_energy_eV": 5.432, "electron_affinity_eV": 3.915}, "values": {"electron_barrier_eV": 0.922, "hole_barrier_eV": 0.595, "work_function_of_slab_underside_eV": 4.748, "vacuum_level_change_on_adding_sheet_eV": 0.127, "rigid_work_of_separation_J_per_m2": 0.298, "spacing_between_outer_planes_A": 3.414}, "cells": [{"contact_thickness": "2 layers", "contact_strains": [0.0398, -0.015], "area_A2": 90.45, "weight": 0.493, "values": {"electron_barrier_eV": 0.897, "hole_barrier_eV": 0.621, "work_function_of_slab_underside_eV": 4.707, "vacuum_level_change_on_adding_sheet_eV": 0.142, "rigid_work_of_separation_J_per_m2": 0.293, "spacing_between_outer_planes_A": 3.417}, "largest_force_eV_per_A": 0.003, "structure_from_learned_potential": {"cell_A": [[6.573, 0.0, 0.0], [0.0, 13.76, 0.0], [0.0, 0.0, 30.746]], "symbols": ["P", "P", "P", "P", "P", "P", "P", "P", "P", "P", "P", "P", "P", "P", "P", "P", "P", "P", "P", "P", "P", "P", "P", "P", "Te", "Te", "Te", "Te", "Te", "Te", "Te", "Te", "Mo", "Mo", "Mo", "Mo", "Mo", "Mo", "Mo", "Mo", "Te", "Te", "Te", "Te", "Te", "Te", "Te", "Te", "Te", "Te", "Te", "Te", "Te", "Te", "Te", "Te", "Mo", "Mo", "Mo", "Mo", "Mo", "Mo", "Mo", "Mo", "Te", "Te", "Te", "Te", "Te", "Te", "Te", "Te"], "positions_A": [[0.27, 2.158, 23.698], [1.916, 3.615, 23.687], [1.911, 4.442, 21.603], [0.269, 5.902, 21.648], [0.271, 6.758, 23.714], [1.914, 8.216, 23.671], [1.901, 9.052, 21.588], [0.269, 10.53, 21.662], [0.273, 11.332, 23.746], [1.918, 12.792, 23.69], [1.909, 13.615, 21.602], [0.264, 15.076, 21.624], [3.55, 2.147, 23.702], [5.191, 3.608, 23.708], [5.193, 4.448, 21.635], [3.555, 5.915, 21.603], [3.551, 6.752, 23.683], [5.194, 8.21, 23.672], [5.207, 9.049, 21.596], [3.558, 10.507, 21.594], [3.55, 11.321, 23.688], [5.19, 12.784, 23.731], [5.198, 13.602, 21.65], [3.562, 15.076, 21.619], [-0.297, 0.0, 18.178], [-0.299, 3.442, 18.2], [-0.331, 6.906, 18.194], [-0.326, 10.331, 18.17], [2.991, 12.046, 17.598], [2.992, 1.712, 17.602], [2.987, 5.158, 17.623], [2.993, 8.611, 17.603], [5.549, 12.05, 16.223], [5.555, 1.73, 16.243], [5.552, 5.164, 16.26], [5.548, 8.604, 16.229], [1.358, 0.001, 16.05], [1.355, 3.44, 16.073], [1.352, 6.884, 16.079], [1.356, 10.327, 16.056], [3.912, 0.01, 14.712], [3.908, 3.448, 14.734], [3.904, 6.875, 14.731], [3.907, 10.323, 14.71], [0.655, 12.043, 14.105], [0.649, 1.731, 14.117], [0.645, 5.165, 14.135], [0.66, 8.597, 14.118], [4.667, 12.04, 11.066], [4.667, 1.72, 11.066], [4.667, 5.16, 11.066], [4.667, 8.6, 11.066], [1.349, 0.0, 10.465], [1.349, 3.44, 10.465], [1.349, 6.88, 10.465], [1.349, 10.32, 10.465], [5.34, 0.0, 9.113], [5.34, 3.44, 9.113], [5.34, 6.88, 9.113], [5.34, 10.32, 9.113], [2.975, 12.04, 8.951], [2.975, 1.72, 8.951], [2.975, 5.16, 8.951], [2.975, 8.6, 8.951], [0.395, 12.04, 7.572], [0.395, 1.72, 7.572], [0.395, 5.16, 7.572], [0.395, 8.6, 7.572], [3.638, 0.0, 7.0], [3.638, 3.44, 7.0], [3.638, 6.88, 7.0], [3.638, 10.32, 7.0]]}, "structure_after_dft": {"cell_A": [[6.573, 0.0, 0.0], [0.0, 13.76, 0.0], [0.0, 0.0, 30.746]], "symbols": ["P", "P", "P", "P", "P", "P", "P", "P", "P", "P", "P", "P", "P", "P", "P", "P", "P", "P", "P", "P", "P", "P", "P", "P", "Te", "Te", "Te", "Te", "Te", "Te", "Te", "Te", "Mo", "Mo", "Mo", "Mo", "Mo", "Mo", "Mo", "Mo", "Te", "Te", "Te", "Te", "Te", "Te", "Te", "Te", "Te", "Te", "Te", "Te", "Te", "Te", "Te", "Te", "Mo", "Mo", "Mo", "Mo", "Mo", "Mo", "Mo", "Mo", "Te", "Te", "Te", "Te", "Te", "Te", "Te", "Te"], "positions_A": [[0.274, 2.162, 23.656], [1.921, 3.628, 23.651], [1.918, 4.442, 21.552], [0.277, 5.916, 21.604], [0.278, 6.756, 23.689], [1.92, 8.228, 23.653], [1.905, 9.046, 21.554], [0.274, 10.536, 21.611], [0.275, 11.335, 23.707], [1.92, 12.806, 23.648], [1.913, 13.621, 21.544], [0.265, 15.097, 21.561], [3.555, 2.148, 23.668], [5.195, 3.622, 23.675], [5.197, 4.454, 21.585], [3.558, 5.934, 21.548], [3.555, 6.751, 23.647], [5.201, 8.219, 23.648], [5.215, 9.04, 21.552], [3.562, 10.512, 21.538], [3.556, 11.33, 23.643], [5.198, 12.804, 23.69], [5.199, 13.609, 21.593], [3.564, 15.092, 21.568], [-0.291, -0.006, 18.14], [-0.292, 3.436, 18.172], [-0.324, 6.898, 18.162], [-0.323, 10.318, 18.13], [3.048, 12.045, 17.596], [3.046, 1.714, 17.604], [3.044, 5.157, 17.618], [3.051, 8.608, 17.601], [5.579, 12.044, 16.192], [5.585, 1.726, 16.214], [5.582, 5.159, 16.227], [5.575, 8.596, 16.191], [1.413, 0.004, 16.046], [1.41, 3.442, 16.067], [1.407, 6.879, 16.073], [1.41, 10.322, 16.052], [3.946, 0.011, 14.683], [3.943, 3.446, 14.7], [3.936, 6.869, 14.697], [3.939, 10.32, 14.68], [0.735, 12.04, 14.098], [0.728, 1.73, 14.109], [0.725, 5.162, 14.122], [0.741, 8.593, 14.108], [4.667, 12.04, 11.141], [4.667, 1.72, 11.141], [4.667, 5.16, 11.141], [4.667, 8.6, 11.141], [1.349, 0.0, 10.543], [1.349, 3.44, 10.543], [1.349, 6.88, 10.543], [1.349, 10.32, 10.543], [5.34, 0.0, 9.19], [5.34, 3.44, 9.19], [5.34, 6.88, 9.19], [5.34, 10.32, 9.19], [2.975, 12.04, 9.02], [2.975, 1.72, 9.02], [2.975, 5.16, 9.02], [2.975, 8.6, 9.02], [0.395, 12.04, 7.648], [0.395, 1.72, 7.648], [0.395, 5.16, 7.648], [0.395, 8.6, 7.648], [3.638, 0.0, 7.07], [3.638, 3.44, 7.07], [3.638, 6.88, 7.07], [3.638, 10.32, 7.07]]}}, {"contact_thickness": "2 layers", "contact_strains": [0.0134, -0.0375], "area_A2": 150.74, "weight": 0.507, "values": {"electron_barrier_eV": 0.947, "hole_barrier_eV": 0.57, "work_function_of_slab_underside_eV": 4.787, "vacuum_level_change_on_adding_sheet_eV": 0.112, "rigid_work_of_separation_J_per_m2": 0.304, "spacing_between_outer_planes_A": 3.411}, "largest_force_eV_per_A": 0.019, "structure_from_learned_potential": {"cell_A": [[0.0, 9.173, 0.0], [-16.433, 0.0, 0.0], [0.0, 0.0, 31.221]], "symbols": ["P", "P", "P", "P", "P", "P", "P", "P", "P", "P", "P", "P", "P", "P", "P", "P", "P", "P", "P", "P", "P", "P", "P", "P", "P", "P", "P", "P", "P", "P", "P", "P", "P", "P", "P", "P", "P", "P", "P", "P", "Te", "Te", "Te", "Te", "Te", "Te", "Te", "Te", "Te", "Te", "Te", "Te", "Te", "Te", "Mo", "Mo", "Mo", "Mo", "Mo", "Mo", "Mo", "Mo", "Mo", "Mo", "Mo", "Mo", "Mo", "Mo", "Te", "Te", "Te", "Te", "Te", "Te", "Te", "Te", "Te", "Te", "Te", "Te", "Te", "Te", "Te", "Te", "Te", "Te", "Te", "Te", "Te", "Te", "Te", "Te", "Te", "Te", "Te", "Te", "Mo", "Mo", "Mo", "Mo", "Mo", "Mo", "Mo", "Mo", "Mo", "Mo", "Mo", "Mo", "Mo", "Mo", "Te", "Te", "Te", "Te", "Te", "Te", "Te", "Te", "Te", "Te", "Te", "Te", "Te", "Te"], "positions_A": [[-19.528, 6.788, 24.043], [-17.89, 8.249, 24.056], [-17.909, 9.094, 21.99], [-19.555, 10.555, 22.032], [-19.521, 11.384, 24.111], [-17.885, 12.849, 24.036], [-17.895, 13.665, 21.944], [-19.55, 15.122, 21.964], [-16.244, 6.795, 24.032], [-14.615, 8.268, 24.028], [-14.592, 9.108, 21.95], [-16.256, 10.56, 21.958], [-16.252, 11.385, 24.041], [-14.615, 12.847, 24.052], [-14.59, 13.672, 21.969], [-16.245, 15.133, 21.952], [-12.972, 6.812, 24.082], [-11.326, 8.264, 24.067], [-11.3, 9.124, 21.996], [-12.948, 10.584, 21.991], [-12.978, 11.384, 24.091], [-11.335, 12.848, 24.182], [-11.298, 13.651, 22.096], [-12.932, 15.122, 22.021], [-9.679, 6.808, 24.094], [-8.027, 8.254, 24.118], [-8.043, 9.136, 22.062], [-9.675, 10.604, 22.131], [-9.68, 11.389, 24.221], [-8.026, 12.848, 24.165], [-8.036, 13.634, 22.061], [-9.662, 15.116, 22.025], [-6.386, 6.79, 24.102], [-4.74, 8.244, 24.068], [-4.772, 9.098, 21.998], [-6.394, 10.587, 22.06], [-6.379, 11.386, 24.156], [-4.731, 12.847, 24.144], [-4.749, 13.64, 22.055], [-6.397, 15.099, 22.037], [-0.186, -0.103, 18.527], [-2.515, 2.529, 18.54], [-4.884, 5.142, 18.528], [-9.581, 1.195, 18.546], [-7.223, 7.755, 18.558], [-11.945, 3.822, 18.55], [-14.287, 6.45, 18.536], [-1.346, 5.8, 17.984], [-3.686, 8.419, 18.001], [-6.027, 1.863, 18.014], [-10.738, 7.105, 18.025], [-8.395, 4.488, 18.005], [-13.091, 0.553, 17.991], [-15.434, 3.175, 18.004], [-15.907, 7.337, 16.56], [-1.83, 0.79, 16.562], [-4.157, 3.395, 16.573], [-8.855, 8.629, 16.585], [-6.534, 6.037, 16.573], [-11.218, 2.101, 16.583], [-13.565, 4.709, 16.569], [-15.37, 0.897, 16.359], [-1.263, 3.5, 16.359], [-3.629, 6.132, 16.362], [-8.305, 2.182, 16.387], [-5.968, 8.75, 16.378], [-10.68, 4.829, 16.383], [-12.997, 7.422, 16.375], [-1.76, 7.662, 14.951], [-4.11, 1.11, 14.95], [-6.451, 3.726, 14.971], [-11.141, 8.972, 14.972], [-8.81, 6.35, 14.957], [-13.491, 2.419, 14.953], [-15.839, 5.041, 14.945], [-14.632, 8.331, 14.402], [-0.567, 1.773, 14.381], [-2.911, 4.399, 14.397], [-7.608, 0.461, 14.408], [-5.267, 7.019, 14.398], [-9.943, 3.09, 14.422], [-12.299, 5.702, 14.395], [-0.188, 6.723, 11.154], [-2.535, 0.17, 11.154], [-4.883, 2.791, 11.154], [-9.578, 8.033, 11.154], [-7.23, 5.412, 11.154], [-11.926, 1.481, 11.154], [-14.273, 4.102, 11.154], [-15.47, 0.807, 10.59], [-1.384, 3.427, 10.59], [-3.732, 6.048, 10.59], [-8.427, 2.117, 10.59], [-6.08, 8.669, 10.59], [-10.775, 4.738, 10.59], [-13.122, 7.359, 10.59], [-0.881, 8.435, 9.176], [-3.229, 1.883, 9.176], [-5.576, 4.504, 9.176], [-10.271, 0.573, 9.176], [-7.924, 7.125, 9.176], [-12.619, 3.194, 9.176], [-14.967, 5.814, 9.176], [-1.396, 5.711, 8.974], [-3.744, 8.331, 8.974], [-6.092, 1.779, 8.974], [-10.787, 7.021, 8.974], [-8.439, 4.4, 8.974], [-13.134, 0.469, 8.974], [-15.482, 3.09, 8.974], [-14.978, 8.099, 7.542], [-0.892, 1.546, 7.542], [-3.24, 4.167, 7.542], [-7.935, 0.236, 7.542], [-5.587, 6.788, 7.542], [-10.282, 2.857, 7.542], [-12.63, 5.478, 7.542], [-2.097, 7.418, 7.0], [-4.444, 0.865, 7.0], [-6.792, 3.486, 7.0], [-11.487, 8.728, 7.0], [-9.139, 6.107, 7.0], [-13.835, 2.176, 7.0], [-16.182, 4.797, 7.0]]}, "structure_after_dft": {"cell_A": [[0.0, 9.173, 0.0], [-16.433, 0.0, 0.0], [0.0, 0.0, 31.221]], "symbols": ["P", "P", "P", "P", "P", "P", "P", "P", "P", "P", "P", "P", "P", "P", "P", "P", "P", "P", "P", "P", "P", "P", "P", "P", "P", "P", "P", "P", "P", "P", "P", "P", "P", "P", "P", "P", "P", "P", "P", "P", "Te", "Te", "Te", "Te", "Te", "Te", "Te", "Te", "Te", "Te", "Te", "Te", "Te", "Te", "Mo", "Mo", "Mo", "Mo", "Mo", "Mo", "Mo", "Mo", "Mo", "Mo", "Mo", "Mo", "Mo", "Mo", "Te", "Te", "Te", "Te", "Te", "Te", "Te", "Te", "Te", "Te", "Te", "Te", "Te", "Te", "Te", "Te", "Te", "Te", "Te", "Te", "Te", "Te", "Te", "Te", "Te", "Te", "Te", "Te", "Mo", "Mo", "Mo", "Mo", "Mo", "Mo", "Mo", "Mo", "Mo", "Mo", "Mo", "Mo", "Mo", "Mo", "Te", "Te", "Te", "Te", "Te", "Te", "Te", "Te", "Te", "Te", "Te", "Te", "Te", "Te"], "positions_A": [[-19.532, 6.804, 23.938], [-17.893, 8.281, 23.933], [-17.903, 9.104, 21.842], [-19.554, 10.574, 21.855], [-19.528, 11.394, 23.956], [-17.891, 12.866, 23.936], [-17.883, 13.688, 21.834], [-19.539, 15.155, 21.847], [-16.246, 6.817, 23.923], [-14.614, 8.299, 23.946], [-14.587, 9.122, 21.848], [-16.253, 10.589, 21.854], [-16.256, 11.391, 23.954], [-14.618, 12.865, 23.963], [-14.588, 13.682, 21.864], [-16.233, 15.166, 21.826], [-12.973, 6.826, 24.004], [-11.32, 8.286, 23.968], [-11.313, 9.124, 21.877], [-12.949, 10.611, 21.873], [-12.977, 11.393, 23.992], [-11.328, 12.861, 24.098], [-11.304, 13.658, 22.0], [-12.931, 15.142, 21.932], [-9.674, 6.816, 23.977], [-8.022, 8.276, 23.994], [-8.056, 9.133, 21.92], [-9.69, 10.615, 21.989], [-9.673, 11.39, 24.096], [-8.023, 12.861, 24.022], [-8.045, 13.641, 21.904], [-9.672, 15.136, 21.895], [-6.386, 6.798, 23.954], [-4.747, 8.269, 23.935], [-4.768, 9.099, 21.842], [-6.4, 10.593, 21.888], [-6.378, 11.39, 23.996], [-4.736, 12.866, 23.995], [-4.744, 13.658, 21.894], [-6.404, 15.123, 21.868], [0.127, 0.14, 18.459], [-2.209, 2.777, 18.473], [-4.568, 5.402, 18.456], [-9.248, 1.459, 18.475], [-6.902, 8.012, 18.485], [-11.621, 4.081, 18.477], [-13.968, 6.708, 18.479], [-1.009, 6.064, 17.899], [-3.35, 8.691, 17.913], [-5.69, 2.14, 17.913], [-10.395, 7.378, 17.922], [-8.048, 4.766, 17.905], [-12.747, 0.824, 17.908], [-15.098, 3.446, 17.912], [-15.573, 7.605, 16.509], [-1.491, 1.061, 16.513], [-3.83, 3.682, 16.516], [-8.522, 8.918, 16.526], [-6.19, 6.311, 16.51], [-10.876, 2.368, 16.526], [-13.234, 4.998, 16.523], [-15.054, 1.161, 16.304], [-0.963, 3.777, 16.299], [-3.315, 6.409, 16.298], [-8.001, 2.471, 16.312], [-5.657, 9.027, 16.31], [-10.364, 5.094, 16.313], [-12.701, 7.712, 16.313], [-1.445, 7.946, 14.934], [-3.794, 1.395, 14.935], [-6.14, 4.015, 14.941], [-10.831, 9.254, 14.949], [-8.496, 6.635, 14.941], [-13.183, 2.705, 14.948], [-15.53, 5.32, 14.933], [-14.316, 8.62, 14.344], [-0.238, 2.064, 14.337], [-2.585, 4.689, 14.339], [-7.28, 0.756, 14.349], [-4.936, 7.316, 14.339], [-9.628, 3.376, 14.354], [-11.977, 5.998, 14.348], [-0.188, 6.723, 11.327], [-2.535, 0.17, 11.327], [-4.883, 2.791, 11.327], [-9.578, 8.033, 11.327], [-7.23, 5.412, 11.327], [-11.926, 1.481, 11.327], [-14.273, 4.102, 11.327], [-15.47, 0.807, 10.727], [-1.384, 3.427, 10.727], [-3.732, 6.048, 10.727], [-8.427, 2.117, 10.727], [-6.08, 8.669, 10.727], [-10.775, 4.738, 10.727], [-13.122, 7.359, 10.727], [-0.881, 8.435, 9.366], [-3.229, 1.883, 9.366], [-5.576, 4.504, 9.366], [-10.271, 0.573, 9.366], [-7.924, 7.125, 9.366], [-12.619, 3.194, 9.366], [-14.967, 5.814, 9.366], [-1.396, 5.711, 9.145], [-3.744, 8.331, 9.145], [-6.092, 1.779, 9.145], [-10.787, 7.021, 9.145], [-8.439, 4.4, 9.145], [-13.134, 0.469, 9.145], [-15.482, 3.09, 9.145], [-14.978, 8.099, 7.766], [-0.892, 1.546, 7.766], [-3.24, 4.167, 7.766], [-7.935, 0.236, 7.766], [-5.587, 6.788, 7.766], [-10.282, 2.857, 7.766], [-12.63, 5.478, 7.766], [-2.097, 7.418, 7.189], [-4.444, 0.865, 7.189], [-6.792, 3.486, 7.189], [-11.487, 8.728, 7.189], [-9.139, 6.107, 7.189], [-13.835, 2.176, 7.189], [-16.182, 4.797, 7.189]]}}], "run_times": ["starting structure from the learned potential PET-MAD, 2 runs (72 to 124 atoms): 24 to 61 s each on 16 vCPUs (AMD EPYC).", "r²SCAN+rVV10 relaxation in our DFT code (72 atoms): 2,787 s on 16 vCPUs (Intel Xeon).", "r²SCAN+rVV10 single point in our DFT code, 2 runs (72 to 124 atoms): 70 to 195 s each on 60 vCPUs (AMD EPYC, Intel Xeon).", "r²SCAN+rVV10 single points on the whole and its two parts in our DFT code (72 atoms): 194 s on 16 vCPUs (AMD EPYC).", "r²SCAN+rVV10 relaxation in our DFT code (124 atoms): 3,441 s on 60 vCPUs (Intel Xeon).", "r²SCAN+rVV10 single points on the whole and its two parts in our DFT code (124 atoms): 195 s on 60 vCPUs (Intel Xeon)."]}